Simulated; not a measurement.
{"formula": "Ni5SbAs", "space_group": "P4/mmm", "property": "relaxed structure and formation energy", "method": {"name": "r²SCAN", "program": "dft", "known_error": "On magnetic metals in our tests, it missed measured formation enthalpies by 0.08 eV per atom and volumes by 2% on average. Its competing phases and elements may have used any of our builds. Put on one zero, their energies agreed within 0.13 meV per atom in nine of ten, but about one magnetic run in fifty ended in another state."}, "notes": ["A learned potential took the relaxation's first steps, and DFT finished it. No distortion of lower symmetry was looked for, except any that an order of spins or orbitals brings, so the crystal may be unstable against one.", "The values with spin–orbit coupling rest on a further run, with no atom moved and the spins started along c. All the others leave it out.", "The hull is built from a list of measured and predicted phases of these elements, in the same method. Most of those were relaxed by a learned potential and then loosely by DFT, which in a few left the potential's cell as it was.", "In our tests the cohesive energies of 22 transition metals missed by 0.4 eV per atom on average, and a compound carries its elements' errors in proportion.", "The states at the Fermi level are averaged over about 0.1 eV.", "A label such as Ni1 counts that element's sites, in the structure's order.", "Our list of phases has no other structure of this formula, so none was compared."], "caution": "Some of these results are doubtful; see the notes after them.", "structure": {"cell": {"a": 3.761, "c": 6.345}, "sites": [["Ni", "1a", 0, 0, 0], ["Ni", "4i", 0, 0.5, 0.283], ["Sb", "1c", 0.5, 0.5, 0], ["As", "1b", 0, 0, 0.5]], "relaxed_in": "r²SCAN", "before_relaxation": {"source": "a calculated one from the Alexandria database", "space_group": "P4/mmm", "cell": {"a": 3.806, "c": 6.395}, "sites": [["Ni", "1a", 0, 0, 0], ["Ni", "4i", 0, 0.5, 0.2832], ["Sb", "1c", 0.5, 0.5, 0], ["As", "1b", 0, 0, 0.5]]}}, "values": {"formation_energy_eV_per_atom": -0.17, "energy_above_hull_meV_per_atom": 12, "cohesive_energy_eV_per_atom": 4.27, "band_gap_eV": 0.0, "states_at_fermi_level_per_eV_per_atom": 0.77, "unenhanced_sommerfeld_coefficient_mJ_per_K2_per_mol_of_atoms": 1.82, "density_g_per_cm3": 9.07, "volume_Å3_per_atom": 12.82, "magnetic_order": "ferromagnetic", "kind_of_order_is_decided_in_this_method": false, "net_moment_μB_per_formula_unit": 0.46, "formation_energy_with_spin_orbit_eV_per_atom": -0.167, "band_gap_with_spin_orbit_eV": 0.0, "dimensions_of_bonding": 3, "is_polar": false, "nearest_neighbours_Å": {"Ni–As": 2.33, "Ni–Ni": 2.6, "Ni–Sb": 2.6}, "neighbours": {"Ni1": "8 Ni at 2.60 Å and 4 Sb at 2.66 Å [cuboctahedron]", "Ni2": "2 As at 2.33 Å (108° apart), 7 Ni (2 at 2.60, 4 at 2.66 and 1 at 2.75 Å) and 2 Sb at 2.60 Å", "Sb": "12 Ni (8 at 2.60 and 4 at 2.66 Å) [cuboctahedron]", "As": "8 Ni at 2.33 Å [AsNi₈ cube]"}, "shortest_distances_of_other_pairs_Å": {"Sb–Sb": 3.76}, "lowest_mixture_of_other_formulas": [{"formula": "Ni12As5", "space_group": "I4/m", "share_of_atoms": 0.486, "formation_energy_eV_per_atom": -0.224, "structure_is_by_analogy": true}, {"formula": "NiSb", "space_group": "P6_3/mmc", "share_of_atoms": 0.286, "formation_energy_eV_per_atom": -0.255, "structure_is_from": "the Materials Project"}, {"formula": "Ni", "share_of_atoms": 0.229}], "energy_above_that_mixture_meV_per_atom": 12}, "notes_on_the_results": {"notes": ["The formation energy is relative to ferromagnetic fcc Ni, rhombohedral Sb and black As (not its usual form).", "The relaxed crystal is itself among the listed phases, one from Alexandria.", "The magnetic order is undecided, since the lowest states are too close to rank with confidence. DFT often gives a metal weak moments that the real one lacks, so this one's may not be real.", "Its states at the Fermi level have no value with spin–orbit coupling, since the ground state and the further runs with it and without it don't all have the same net moment, which may or may not be the coupling's doing.", "The moments vanish in a run with spin–orbit coupling, so the magnetic order that is given may exist only without it."]}, "run_times": {"relaxation_and_ground_state": ["The learned potential PET-OMat, first guess at the structure, which DFT may not use (7 atoms): 9 s on 4 vCPUs (AMD EPYC).", "r²SCAN single point, 12 runs: from 6 s (7 atoms, 392 k-points, light settings) to 68 s (14 atoms, 192 k-points, spin-polarised, light settings) on 4 vCPUs (AMD EPYC), summing to 3.6 min.", "r²SCAN relaxation (7 atoms, 392 k-points, 6 steps): 14 s on 4 vCPUs (AMD EPYC).", "r²SCAN relaxation, 2 runs (7 atoms, 968 k-points): 9 s (5 steps) and 14 s (spin-polarised, 4 steps) on 16 vCPUs (AMD EPYC).", "r²SCAN single point with band energies (7 atoms, 968 k-points, bands at 233 k-points, spin-polarised): 17 s on 16 vCPUs (AMD EPYC).", "r²SCAN single point with density of states, 2 runs (7 atoms, 216 k-points, 1,728-point k-mesh for the density of states, spin-polarised): 25 to 26 s each on 4 vCPUs (AMD EPYC).", "r²SCAN+SOC single point with density of states (7 atoms, 216 k-points, 1,728-point k-mesh for the density of states): 25 s on 16 vCPUs (AMD EPYC).", "Together these used 37 vCPU-minutes."]}}